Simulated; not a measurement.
{"formula": "Bi2O2S", "space_group": "P-3m1", "property": "spin–orbit splittings at the band edges", "method": {"name": "r²SCAN with spin–orbit coupling", "program": "dft", "known_error": "In our tests on 11 semiconductors with no atom heavier than tellurium, r²SCAN's split-off energies were typically 5% under the measured ones (in Carrier and Wei, arXiv:cond-mat/0403409), while its gaps are usually too narrow, and its spin splittings have had only one test against measurement (Sakano et al., arXiv:1205.3005)."}, "notes": ["The bands, and so the gap, were made self-consistent with spin–orbit coupling, with no atom moved.", "The crystal has an inversion, which with time reversal keeps every level twofold, so no band's spins are split.", "The remaining notes are on the crystal's structure and ground state.", "Without spin–orbit coupling, the gap in r²SCAN of a compound of Pb, Bi or Po can be far wider than the real one, as it is in PbTe and Bi₂Te₃.", "With spin–orbit coupling a gap in r²SCAN is usually too narrow, so it needn't be nearer the real one than the gap without."], "caution": "The crystal's structure or ground state is in some doubt; see the notes after the results.", "structure": {"cell": {"a": 3.964, "c": 6.794}, "sites": [["Bi", "2d", "1/3", "2/3", 0.2788], ["O", "2d", "1/3", "2/3", 0.6205], ["S", "1a", 0, 0, 0]], "relaxed_in": "r²SCAN", "starting_structure": "a calculated one from the Open Quantum Materials Database"}, "values": {"r²SCAN_gap_without_the_coupling_eV": 1.95, "r²SCAN_gap_with_the_coupling_eV": 1.46, "valence_top_at": "Γ", "conduction_bottom_at": "A", "valence_spin_splitting_meV": 0, "valence_spin_splitting_coefficient_α_eV_Å": 0, "conduction_spin_splitting_meV": 0, "conduction_spin_splitting_coefficient_α_eV_Å": 0}, "ground_state": {"method": "r²SCAN", "program": "dft", "energy_above_hull_meV_per_atom": 40, "magnetic_order": "none"}, "notes_on_the_results": {"notes": ["Without the coupling, neither edge is a threefold level that lies clear of the other bands, so no split-off energy is given.", "The remaining notes are on the crystal's structure and ground state.", "The crystal lies 40 meV per atom above another structure of this formula, one from the Materials Project in space group Pnnm."]}, "run_times": {"this_property": ["r²SCAN+SOC single point with band energies (5 atoms, 144 k-points, with a search for the band edges over many further k-points): 5 s on 16 vCPUs (AMD EPYC)."]}}